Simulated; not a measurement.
{"formula": "Cs2HgSiTe4", "space_group": "I-42m", "property": "band gap under pressure", "method": {"name": "r²SCAN+rVV10, from cells of slightly less and more volume with the shape and atoms relaxed, at 0 K", "program": "dft", "known_error": "In our tests of r²SCAN on nine mostly stiff crystals without moments, the gap's dE/d ln V was on average 1.0 eV from the measured one and its dE/dP 7 meV per GPa, though a soft crystal's error per GPa can be many times that."}, "notes": ["The slopes leave out spin–orbit coupling, which can change them.", "The remaining notes are on the crystal's structure and ground state.", "Without spin–orbit coupling, a narrow gap in r²SCAN+rVV10 of a compound of Sb, Te, Hg or Tl can be too wide as well as too narrow.", "With spin–orbit coupling a gap in r²SCAN+rVV10 is usually too narrow, so it needn't be nearer the real one than the gap without."], "values": {"gap_slope_with_pressure_meV_per_GPa": -109, "gap_slope_with_log_volume_eV": 2.11, "least_direct_gap_slope_with_log_volume_eV": 1.38, "hydrostatic_bulk_modulus_GPa": 19.3}, "structure": {"cell": {"a": 9.019, "c": 7.376}, "sites": [["Cs", "4c", 0, 0.5, 0], ["Hg", "2a", 0, 0, 0], ["Si", "2b", 0, 0, 0.5], ["Te", "8i", 0.1556, 0.1556, 0.283]], "relaxed_in": "r²SCAN+rVV10", "starting_structure": "a calculated one, made by putting other elements into a structure from the Materials Project or the Crystallography Open Database and relaxing it with the learned potential PET-OMat"}, "ground_state": {"method": "r²SCAN+rVV10", "program": "dft", "energy_above_hull_meV_per_atom": 6, "band_gap_eV": 1.18, "band_gap_with_spin_orbit_eV": 0.93, "magnetic_order": "none"}, "notes_on_the_results": {"notes": ["With 2% less and more volume (steps of 0.02 in ln V), and the shape and atoms relaxed, the pressure changes by +0.41 and −0.37 GPa, which is a bulk modulus of 19.3 GPa. Each 1% of volume changes a by 0.39% and c by 0.21%.", "The r²SCAN+rVV10 gap changes by −43 meV when squeezed and by +41 meV when stretched, so dE/d ln V is 2.11 eV and dE/dP is −109.3 meV per GPa.", "The least direct gap changes by −28 meV when squeezed and by +27 meV when stretched, so its dE/d ln V is 1.38 eV and its dE/dP is −71.4 meV per GPa."]}, "run_times": {"this_property": ["r²SCAN+rVV10 relaxation in a fixed cell, 5 runs (8 atoms, 5×5×5 k-mesh): from 4 s (1 step) to 9 s (4 steps) on 16 vCPUs, summing to 33 s.", "r²SCAN+rVV10 single point with band energies, 3 runs (8 atoms, bands at 14 k-points): from 6 s (3×3×3 k-mesh) to 7 s (32 k-points) on 4 vCPUs (AMD EPYC), summing to 19 s.", "Together these used 10 vCPU-minutes."]}}